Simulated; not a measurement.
{"film": "TiAl", "face": "γ-TiAl(110)", "precursor": "Ti(N(CH3)2)3Cp", "co_reactants": ["AlCl3", "H2"], "abbreviations": {"CpH": "cyclopentadiene, C5H6", "Cp": "cyclopentadienyl, C5H5"}, "about": "A calculated cycle of thermal atomic layer deposition (ALD), in growth on one face of the film itself, so it says nothing of nucleation on another material. Its values are calculated, and use a measurement only where they say so. The precursor and the process may never have been tried, and volatility wasn't calculated. * marks an adsorbed species, (g) a gas and (s) a solid. Formulas show which atoms are joined, and no multiple bonds.", "caveat": "In rev-vdW-DF2's tests of this slab with Cl, CO and an adatom, a finer k-mesh than the energies' moved an energy of adsorption by up to 0.02 eV (1.3%), a wider cell (where the site was the same) by 0.02 eV (1.4%), and more held layers by 0.09 eV (6.0%), where the percentages are of those energies' mean size. The film is taken to be this form of the crystal, though it may grow in another, or be amorphous. The clean slab has no moment in rev-vdW-DF2, but r²SCAN+rVV10 has a magnetic state that is 5 meV an atom lower, which isn't used.", "series": ["Thermal ALD on γ-TiAl(110) with AlCl3 and then H2, in which the metal's precursor changes", "Thermal ALD on γ-TiAl(110) from Ti(N(CH3)2)3Cp, in which the co-reactant changes", "Thermal ALD from Ti(N(CH3)2)3Cp and AlCl3 and then H2, in which the film or its face changes"], "conditions": "Ti(N(CH3)2)3Cp at 10 Pa for 2 s, then AlCl3 at 100 Pa for 10 s, then H2 at 100 Pa for 10 s, each followed by 5 s in vacuum. Single AlCl3 units are in equilibrium with larger molecules, which are taken to land as such units with no barrier.", "method": {"slab": "The slab was cut from the crystal at rev-vdW-DF2's lattice (a = 2.808, c = 4.064 Å), and is 8.4 Å thick, with its lowest 57% of atoms held and Al outermost. Its indices are those of the usual four-atom cell, whose a is √2 times that one. In rev-vdW-DF2 it had the lowest surface energy, by only 1 to 3%, of 8 endings of 5 low-index faces that aren't polar, each in its smallest cell, at chemical potentials midway between those of the film's equilibria with its two neighbouring solids.", "dft": "Plane-wave PAW DFT in our DFT code. Each adsorbed fragment and each step was calculated alone on a slab about 11 to 14 Å wide. Learned potentials proposed poses and paths, and rev-vdW-DF2 gave the structures and the adsorbates' harmonic vibrations. r²SCAN+rVV10, optB88-vdW and RPBE are single points on those. optB88-vdW is close kin to rev-vdW-DF2, so their agreement shows little. RPBE has no dispersion, and can leave a molecule unbound on those structures, which acts as a false barrier to its landing, so its kinetics means little for bulky precursors. r²SCAN+rVV10 would make this slab a magnet, so for states with a moment it ran without spin, and rev-vdW-DF2's change with spin was added. ", "network": "The steps were listed by rule: the loss of each ligand, the scissions of small fragments, chosen transfers of H and of ligands, and the ways to volatile products. A step outside that list may be faster. A metal complex or silane that any of our cycles doses is taken only in the pose in which it lands, even where a step makes it on the face. Some have a form that is lower by 0.2 to about 2 eV, so such a step can be far too slow. A larger ligand breaks down only by the one or two routes that a rough search with the learned potential PET-MAD found easiest, and takes H in one order. That choice matters: for one Ru precursor, adding other cycles' carbon fragments cut the growth 7 to 600 times, and the precursor's own deposition thousands of times. The co-reactant by itself runs on all this cycle's steps, which depend on the precursor's ligands, so its own deposit, and whether growth counts as self-limited, can differ greatly between cycles on one face.", "rates": "Harmonic transition-state theory, on the adsorbates' own modes less a saddle's lowest, with those under 50 cm⁻¹ raised to that, and ideal gases with their full entropy. There's no tunnelling, and equivalent paths count once. Diffusion and a molecule's landing in its adsorbed state are assumed to have no barrier. An atom joins or leaves a solid, with no barrier, as a bare adatom. On a flat face a lone one usually lies well above the solid, so the last ligand may leave more easily at a real step or island. A metal atom can also do so with one of the face's O, as at a kink, and in a further run with one halogen. Either can give etching, which may or may not be real. Where DFT's layers of a compound film's own elements, or of Al or Zn, gather into islands, atoms also pass straight between those and the solids, which can speed etching as well as growth, though a step's values are a lone adatom's. Other atoms first have to leave theirs.", "simulation": "Our own mean-field rate equations, with 15 sites a nm² and nothing fitted to measurements, ran from the clean face for up to 100 cycles. Residues can go on building up for thousands, so even a growth that isn't marked as still changing may later fall, or stop. By-products never return, one with a metal, Si or B but no C or H leaves no faster than its vapour pressure in that functional allows (where it isn't also a reactant, and the calculated solids and 100 Pa of O2 can make it up; RPBE's is often many powers of ten above the others', and can give false etching), and the face keeps its structure. In a cycle, residues stay on top and block the face, and a solid that their chemical potentials favour is only noted. The precursor was also run by itself, on the steps that all its cycles on this face share, and once more with its metal's carbides, nitrides, oxides and phosphides free to grow and one atomic layer of the film within reach. Any carbon of its own can also become graphite, with no barrier, in a third such run, and in no other. In those three its own O, and its N except on a nitride, are crowded as its other fragments are. No other solid has a surface of its own, so the model can miss the growth of an oxide that ends a real window. The cycles ended sooner only where they repeated exactly, or were very slow to integrate. Any others are marked as still changing if their deposit varied by over 5% plus 0.005 atoms a nm² in the last 30, unless they swing. A swing's mean can depend on the time steps. The metal and each calculated compound of the film's two elements can grow, with no barrier to nucleation or to mixing, though a bare metal atom reaches a compound only through its pure solid, and one atomic layer of the earlier film can react in each cycle, or in the whole of a reactant's run by itself. Many windows rest on that depth. Bare foreign adatoms that are under 1e-20 a site name no solid, unless the face also holds islands of them, or bare carbon chains.", "crowding": "A fragment's binding weakens as in DFT's layers of it, or of one with the same two or more atoms other than H, and steeply beyond the densest, which a small cell can make too sharp for a large ligand. Any other, and NH3, is raised by the layer's spreading pressure times its van der Waals footprint, and if it's volatile by at most its binding. Any attraction in DFT's layers is left out, unless single atoms gather into islands. A gas with a calculated vapour pressure counts as volatile above 1e-4 Pa, a sharp switch that can itself start or stop the growth. Only this cycle's own layers lend their curves, so another cycle on this face may crowd the same fragment differently. A molecule that may lie on top of the layer takes almost no room, so one that evaporates slowly can pile up past a layer. A metal complex's saddle is raised as its reactants are, and any other by the mean of its two sides. There are no hydrogen bonds between unlike species, so NH3 and H2O are hindered too much. In 5678 of our rev-vdW-DF2 calculations of a fragment or a saddle in a layer of another, made after this rule was chosen, the mean rise was 0.52 eV, and 0.80 eV by this rule, whose mean error was 0.50 eV (77% of the rises' mean size). 40% of those layers were of O, CO, Cl or F, and 75% on pure metals. A full layer can jam, since a step's products need their whole size in it, which can give a false lack of growth. Growth can be very sensitive to those sizes: making one residue 7% smaller cut one cycle's a hundredfold, and giving fragments that differ only in H their own sizes, in place of one, moved some onsets by over 200 K, in several functionals alike. The model also assumes that H crowds only H, that bare metal atoms crowd only each other, that a co-reactant's own O, N, halogen, Si, B, Al or Zn species crowd only each other (but for O beside a halide or oxide precursor), and that all the rest crowd each other. In DFT's layers those groups do crowd each other. The assumption stands in for a real layer's defects and for reactions on top of it, so the groups' amounts can add up to more than a real face holds. One further run has a single group. Where a layer was calculated in two cells, and its lone fragment binds more strongly in the wider one than in the narrower, that gain is left out, as is any smaller repulsion."}, "checks_against_measurements": ["This model missed our pass mark against published processes (70% of each outcome right, and temperatures within 50 K, better than guessing their median and 75% in order). So did an earlier version, whose cases guided its changes. It ran at its own doses, on flat faces, and is fitted to no case, but wasn't built blind to any. Growth counted, self-limited or not, at any temperature that the paper tried, unless one foreign solid stayed favoured. The figures are rev-vdW-DF2's. Its new cases are too few for a pass. Of 6 processes that grew the metal, it grew it in 3, but all of those are just old cases with one more dose. In 6 that grew an oxide or a nitride, it grew no metal, but nothing else either. For 7 precursors, its temperatures of decomposition were a mean 219 K from the published ones (42% of the absolute temperature; +162 K with its sign), or 120 K (23%; +40 K) if their carbon can become graphite, against 85 K for guessing their median. Many of the published ones are only upper bounds, and one is disputed. On the old cases, which are no test of the changes, it grew the metal in 19 of the 24 that did (RPBE in 4, and rev-vdW-DF2 in 2 if every adsorbate crowds every other), and wrongly in 3 of the 11 that didn't. It was off by 78 K (16%; +58 K) in 18 lowest reported temperatures of growth, against 47 K for guessing, and by 267 K (50%; +255 K) in 8 of decomposition, or 126 K (24%; +37 K) with graphite, against 86 K. Temperatures outside 50 to 650 °C count as those ends, and without graphite 9 of the 15 precursors didn't decompose below 650 °C. Most of the processes that grew the metal burn the ligands of Ru, Rh or Ir, and none confirms the model's growth from a chloride, or of a silicide or an aluminide.", "Against the tabulated enthalpies of 26 whole reactions of 12 precursors (halides, carbonyls and RuO₄), for each molecule of precursor, the mean absolute error was 1.57 eV (47% of the mean size) in rev-vdW-DF2, 1.59 (47%) in r²SCAN+rVV10, 1.94 (57%) in optB88-vdW and 1.76 (52%) in RPBE. Every one was too far uphill in every method, so the methods' spread doesn't show this error. VASP repeated three of them in all but RPBE, and was a further 0.05 to 0.36 eV uphill (2% to 13% of the error). In rev-vdW-DF2, 93 differences between them of over 0.3 eV (5.1 on average) were 15% off, and 95% had the right sign. So rev-vdW-DF2 missed our pass mark (0.5 eV and 15%). For 3 that burn two precursors' ligands, the mean absolute error was 5.53 eV (8.9% of the mean size) in rev-vdW-DF2, 4.46 (7.1%) in r²SCAN+rVV10, 5.67 (9.1%) in optB88-vdW and 4.88 (7.8%) in RPBE. So rev-vdW-DF2 missed our pass mark (the same).", "Against 15 barriers of small molecules on Ru, Rh, Ir and NiAl, derived from measurements (three are those of functionals that match molecular beams, one of them RPBE), the mean absolute error was 0.41 eV (46% of the mean size) in rev-vdW-DF2, 0.50 (55%) in r²SCAN+rVV10, 0.35 (39%) in optB88-vdW and 0.16 (18%) in RPBE. On average rev-vdW-DF2 put the 7 from the gas 0.56 eV (77%) too low, the 5 splittings on the surface 0.29 eV (31%) too low and the 3 recombinations 0.28 eV (22%) too high. In rev-vdW-DF2, 29 differences between them of over 0.2 eV (0.87 on average) were 58% off, and 86% had the right sign. So rev-vdW-DF2 missed our pass mark (0.2 eV and 25%, with differences under 50% off and 85% right in sign). RPBE met it. Trends between faces are barely tested. No measured case had a halogen, a precursor or a large ligand, or was on Mo or a silicide.", "Against 9 binding energies of H, O and small molecules on Ru, Rh and Ir, derived from measurements, the mean absolute error was 0.33 eV (29% of the mean size) in rev-vdW-DF2, 0.49 (43%) in r²SCAN+rVV10, 0.33 (29%) in optB88-vdW and 0.29 (25%) in RPBE. In rev-vdW-DF2, all of them were too strong. RPBE's error is mostly that of NH₃ and two alkanes, which it binds too weakly or not at all. In rev-vdW-DF2, 7 differences between them of over 0.2 eV (0.61 on average) were 25% off, and 100% had the right sign. So rev-vdW-DF2 missed our pass mark (0.2 eV and 25%, with differences under 50% off and 85% right in sign). Trends between faces are barely tested. No measured case had a halogen, a precursor or a large ligand, or was on Mo or a compound."], "this_network": {"fragments": 105, "steps": {"with a saddle": 148, "with no saddle on their lowest proposed path": 4, "with an estimated top": 3, "dropped, since a fragment of theirs falls apart by itself": 1}, "layers": 18}, "how_steps_are_given": "Each functional's list is the reaction energy and the barrier (electronic, in eV), and log10 of the rate constant per second at 200, 300 and 400 °C. All are for the bare face, and count from reactants that lie apart, so crowding changes them. A rate is the constant times each reactant's coverage, and a landing's is for one site at its dose's pressure. The bonds and the prefactor are rev-vdW-DF2's, and the prefactor goes with the electronic barrier at 300 °C. The lists of fastest steps rank only scissions, chosen transfers and desorption, and not additions or most other reverse steps, which may be faster.", "cycle": {"simulation": "rev-vdW-DF2's at 400 °C", "outcome": "etching, with solid C favoured; a dose converts or removes nearly all of the main solid within reach, so the amounts may depend on that assumed depth", "route": "A closed route for one unit of film, which doesn't run at any useful rate. It's pieced together from the commonest steps in any of that simulation's cycles, with a preference for taking up a co-reactant and for ordinary by-products.", "net": {"reaction": "Ti(N(CH3)2)3Cp(g) + [AlCl3]2(g) + 3/2 H2(g) → TiAl(s) + AlCp(g) + 3 CH3NCH2(g) + 6 HCl(g)", "electronic energy, and free energy at 200, 300 and 400 °C with each gas at 1 bar, in eV": {"rev-vdW-DF2": [13.12, 7.85, 6.88, 5.92], "r²SCAN+rVV10": [14.32, 9.05, 8.08, 7.11], "optB88-vdW": [13.72, 8.45, 7.48, 6.51], "RPBE": [11.25, 5.98, 5.01, 4.04]}, "agreement": "The functionals agree on the sign at 300 °C, where they differ by up to 3.07 eV, or 45% of its mean size.", "by_other_methods": {"about": "Enthalpy at 298 K, partly from measurement. The gases and the solid's free atoms are in each method, in Gaussians, with rev-vdW-DF2's vibrations. The atoms condense by their elements' measured enthalpies of sublimation (CRC Handbook, 2000), and a compound forms from its elements in rev-vdW-DF2. It has no spin–orbit coupling, whose lowering of a heavy atom would put deposition further downhill. No rate or simulation uses it. Against the tabulated enthalpies of 12 reductions of gaseous halides and oxides by H₂, the mean absolute error was 0.46 eV (20% of the mean size) in ωB97M-V, 0.55 (23%) in ωB97M(2) and 0.35 (15%) in CCSD(T). So ωB97M-V missed our pass mark (0.5 eV and 15%). On the 26 reactions by which the slabs' methods were checked, the mean absolute error was 0.72 eV (21% of the mean size) in ωB97M-V, 0.85 (25%) in ωB97M(2) and 0.32 (9.4%) in CCSD(T). On the 3 that burn ligands, the mean absolute error was 1.68 eV (2.7% of the mean size) in ωB97M-V, 1.68 (2.7%) in ωB97M(2) and 0.32 (2.1%) in CCSD(T) (on the 1 that gave a value). No scored case had Rh or Ir.", "enthalpy_at_25_°C_eV": {"CCSD(T)": 13.05, "ωB97M-V": 12.2, "ωB97M(2)": 12.71}}}, "doses": [{"dose": "Ti(N(CH3)2)3Cp", "sum": "2 TiAl(s) + Ti(N(CH3)2)3Cp(g) → Ti3Al(s) + AlCp(g) + 3 CH3NCH2(g) + 3/2 H2(g)", "steps": [{"step": "Ti(N(CH3)2)3Cp(g) → Ti(N(CH3)2)3(Cp)*", "rev-vdW-DF2": [-1.05, 0.0, 3.7, 3.7, 3.6], "r²SCAN+rVV10": [-1.14, 0.0, 3.7, 3.7, 3.6], "optB88-vdW": [-1.19, 0.0, 3.7, 3.7, 3.6], "RPBE": [0.54, 0.54, -10.3, -9.0, -8.1]}, {"step": "Ti(N(CH3)2)3(Cp)* → Ti(N(CH3)2)3* + (Cp)*", "note": "Its lowest proposed path only rose, with no saddle, so the barrier is a lower bound for that path.", "rev-vdW-DF2": [-0.98, 0.65, 5.7, 6.9, 7.7], "r²SCAN+rVV10": [-1.02, 0.67, 5.4, 6.7, 7.5], "optB88-vdW": [-0.92, 0.64, 5.9, 7.0, 7.8], "RPBE": [-0.76, 0.9, 3.0, 4.6, 5.8], "log10_prefactor": 12.6}, {"step": "Ti(N(CH3)2)3* → Ti(N(CH3)2)2* + N(CH3)2*", "rev-vdW-DF2": [0.0, 1.02, 2.4, 4.2, 5.5], "r²SCAN+rVV10": [0.09, 1.14, 1.1, 3.1, 4.6], "optB88-vdW": [0.04, 1.03, 2.3, 4.1, 5.4], "RPBE": [-0.04, 1.06, 2.0, 3.9, 5.2], "bonds_at_the_saddle": "Ti–N 3.17 Å", "log10_prefactor": 13.1}, {"step": "Ti(N(CH3)2)2* → Ti(CH3NCH2)(N(CH3)2)* + H*", "rev-vdW-DF2": [-0.28, 0.52, 8.4, 9.1, 9.7], "r²SCAN+rVV10": [-0.32, 0.56, 7.9, 8.8, 9.4], "optB88-vdW": [-0.26, 0.55, 8.1, 8.9, 9.5], "RPBE": [-0.14, 0.59, 7.6, 8.5, 9.2], "bonds_at_the_saddle": "C–H 1.59 Å", "log10_prefactor": 13.7}, {"step": "Ti(CH3NCH2)(N(CH3)2)* → Ti(N(CH3)2)* + CH3NCH2*", "rev-vdW-DF2": [1.08, 1.75, -5.6, -2.3, -0.1], "r²SCAN+rVV10": [1.22, 1.97, -7.9, -4.3, -1.7], "optB88-vdW": [1.15, 1.69, -4.9, -1.8, 0.4], "RPBE": [1.35, 1.77, -5.8, -2.5, -0.2], "bonds_at_the_saddle": "Ti–N 3.69 Å", "log10_prefactor": 13.1}, {"step": "Ti(N(CH3)2)* → Ti(CH3NCH2)* + H*", "rev-vdW-DF2": [-0.36, 0.54, 8.2, 9.0, 9.5], "r²SCAN+rVV10": [-0.4, 0.56, 7.9, 8.8, 9.4], "optB88-vdW": [-0.33, 0.58, 7.7, 8.6, 9.2], "RPBE": [-0.16, 0.64, 7.1, 8.1, 8.8], "bonds_at_the_saddle": "C–H 1.61 Å", "log10_prefactor": 13.7}, {"step": "Ti(CH3NCH2)* → Ti* + CH3NCH2*", "rev-vdW-DF2": [1.03, 1.69, -5.1, -2.0, 0.2], "r²SCAN+rVV10": [1.15, 1.94, -7.7, -4.1, -1.6], "optB88-vdW": [1.06, 1.69, -5.0, -1.9, 0.3], "RPBE": [1.29, 1.87, -7.0, -3.5, -1.1], "bonds_at_the_saddle": "Ti–N 2.95 Å", "log10_prefactor": 12.9}, {"step": "N(CH3)2* → CH3NCH2* + H*", "rev-vdW-DF2": [0.08, 1.21, 1.8, 3.8, 5.2], "r²SCAN+rVV10": [0.04, 1.27, 1.1, 3.2, 4.7], "optB88-vdW": [0.16, 1.28, 1.1, 3.2, 4.6], "RPBE": [0.51, 1.42, -0.4, 1.9, 3.6], "bonds_at_the_saddle": "C–H 1.54 Å", "log10_prefactor": 14.4}, {"step": "CH3NCH2* → CH3NCH2(g)", "times": "3", "rev-vdW-DF2": [1.55, 1.55, 2.1, 4.9, 6.9], "r²SCAN+rVV10": [1.66, 1.66, 1.0, 3.9, 6.0], "optB88-vdW": [1.52, 1.52, 2.4, 5.1, 7.0], "RPBE": [0.44, 0.44, 13.0, 13.1, 13.1], "log10_prefactor": 18.5}, {"step": "2 H* → H2*", "times": "3/2", "rev-vdW-DF2": [1.09, 1.64, -3.6, -0.4, 1.8], "r²SCAN+rVV10": [1.23, 1.78, -5.1, -1.7, 0.7], "optB88-vdW": [1.04, 1.61, -3.3, -0.1, 2.0], "RPBE": [0.81, 1.47, -1.8, 1.0, 3.1], "bonds_at_the_saddle": "H–H 0.78 Å", "log10_prefactor": 14.0}, {"step": "H2* → H2(g)", "times": "3/2", "rev-vdW-DF2": [0.05, 0.05, 11.7, 11.6, 11.5], "r²SCAN+rVV10": [0.04, 0.04, 11.8, 11.7, 11.6], "optB88-vdW": [0.06, 0.06, 11.6, 11.5, 11.5], "RPBE": [0.0, 0.0, 12.2, 12.0, 11.9], "log10_prefactor": 12.0}, {"step": "Ti* → Ti(s)", "reaction_energy_eV": {"rev-vdW-DF2": -0.58, "r²SCAN+rVV10": -0.61, "optB88-vdW": -0.57, "RPBE": -0.46}}, {"step": "3/2 TiAl(s) → 1/2 Ti3Al(s) + Al*", "times": "4/3", "reaction_energy_eV": {"rev-vdW-DF2": 0.91, "r²SCAN+rVV10": 1.05, "optB88-vdW": 0.88, "RPBE": 0.95}}, {"step": "3 Ti(s) + Al* → Ti3Al(s)", "times": "1/3", "reaction_energy_eV": {"rev-vdW-DF2": -1.37, "r²SCAN+rVV10": -1.55, "optB88-vdW": -1.34, "RPBE": -1.4}}, {"step": "AlCpCl* → Al(Cp)* + Cl*", "rev-vdW-DF2": [0.25, 0.27, 10.0, 10.5, 10.8], "r²SCAN+rVV10": [0.21, 0.33, 9.4, 10.0, 10.4], "optB88-vdW": [0.28, 0.28, 10.1, 10.6, 10.9], "RPBE": [0.09, 0.26, 10.1, 10.6, 10.9], "bonds_at_the_saddle": "Al–Cl 3.43 Å", "log10_prefactor": 12.9}, {"step": "Al(Cp)* → AlCp(g)", "rev-vdW-DF2": [2.02, 2.02, -4.6, -1.1, 1.4], "r²SCAN+rVV10": [2.45, 2.45, -9.1, -4.8, -1.8], "optB88-vdW": [1.95, 1.95, -3.8, -0.4, 1.9], "RPBE": [1.39, 1.39, 2.1, 4.5, 6.1], "log10_prefactor": 16.7}, {"step": "Al* + Cl* → AlCl*", "rev-vdW-DF2": [-0.84, 0.09, 11.3, 11.5, 11.7], "r²SCAN+rVV10": [-1.01, 0.11, 11.2, 11.4, 11.6], "optB88-vdW": [-0.84, 0.08, 11.5, 11.6, 11.7], "RPBE": [-0.95, 0.09, 11.4, 11.5, 11.7], "bonds_at_the_saddle": "Al–Cl 3.69 Å", "log10_prefactor": 12.4}, {"step": "AlCl* + (Cp)* → AlCpCl*", "rev-vdW-DF2": [-0.26, 0.16, 10.3, 10.6, 10.8], "r²SCAN+rVV10": [-0.29, 0.15, 10.3, 10.6, 10.8], "optB88-vdW": [-0.24, 0.17, 10.2, 10.5, 10.7], "RPBE": [-0.15, 0.27, 9.1, 9.5, 9.9], "bonds_at_the_saddle": "Al–C 2.60 Å", "log10_prefactor": 11.9}]}, {"dose": "AlCl3", "sum": "Ti3Al(s) + [AlCl3]2(g) → 3 TiAl(s) + 6 Cl*", "steps": [{"step": "[AlCl3]2(g) → 2 AlCl3*", "rev-vdW-DF2": [-2.74, 0.0, 4.6, 3.9, 2.5], "r²SCAN+rVV10": [-2.81, 0.0, 4.7, 4.5, 3.7], "optB88-vdW": [-2.7, 0.0, 4.7, 4.1, 2.8], "RPBE": [-1.53, 0.0, 2.6, 1.1, 0.0]}, {"step": "AlCl3* → AlCl2* + Cl*", "times": "2", "rev-vdW-DF2": [0.16, 0.22, 10.5, 10.9, 11.2], "r²SCAN+rVV10": [0.22, 0.28, 9.9, 10.4, 10.8], "optB88-vdW": [0.18, 0.23, 10.3, 10.8, 11.1], "RPBE": [0.14, 0.25, 10.2, 10.6, 11.0], "bonds_at_the_saddle": "Al–Cl 3.12 Å", "log10_prefactor": 12.8}, {"step": "AlCl2* → AlCl* + Cl*", "times": "2", "rev-vdW-DF2": [0.24, 0.32, 9.2, 9.8, 10.2], "r²SCAN+rVV10": [0.27, 0.36, 8.8, 9.5, 10.0], "optB88-vdW": [0.24, 0.3, 9.4, 10.0, 10.4], "RPBE": [0.21, 0.3, 9.4, 10.0, 10.4], "bonds_at_the_saddle": "Al–Cl 3.42 Å", "log10_prefactor": 12.6}, {"step": "AlCl* → Al* + Cl*", "times": "2", "rev-vdW-DF2": [0.84, 0.93, 2.5, 4.2, 5.4], "r²SCAN+rVV10": [1.01, 1.11, 0.6, 2.6, 4.1], "optB88-vdW": [0.84, 0.92, 2.6, 4.3, 5.5], "RPBE": [0.95, 1.04, 1.4, 3.3, 4.6], "bonds_at_the_saddle": "Al–Cl 3.69 Å", "log10_prefactor": 12.4}, {"step": "1/2 Ti3Al(s) + Al* → 3/2 TiAl(s)", "times": "2", "reaction_energy_eV": {"rev-vdW-DF2": -0.91, "r²SCAN+rVV10": -1.05, "optB88-vdW": -0.88, "RPBE": -0.95}}]}, {"dose": "H2", "sum": "3 H2(g) + 6 Cl* → 6 HCl(g)", "steps": [{"step": "H2(g) → H2*", "times": "3", "rev-vdW-DF2": [-0.05, 0.0, 5.8, 5.7, 5.7], "r²SCAN+rVV10": [-0.04, 0.0, 5.8, 5.7, 5.7], "optB88-vdW": [-0.06, 0.0, 5.8, 5.7, 5.7], "RPBE": [0.0, 0.0, 5.8, 5.7, 5.7]}, {"step": "H2* → 2 H*", "times": "3", "rev-vdW-DF2": [-1.09, 0.55, 4.8, 5.8, 6.5], "r²SCAN+rVV10": [-1.23, 0.55, 4.8, 5.8, 6.5], "optB88-vdW": [-1.04, 0.57, 4.6, 5.6, 6.3], "RPBE": [-0.81, 0.66, 3.6, 4.8, 5.6], "bonds_at_the_saddle": "H–H 0.78 Å", "log10_prefactor": 10.6}, {"step": "Cl* + H* → HCl*", "times": "6", "rev-vdW-DF2": [1.65, 1.72, -4.4, -1.3, 0.9], "r²SCAN+rVV10": [1.74, 1.82, -5.5, -2.2, 0.2], "optB88-vdW": [1.68, 1.77, -5.0, -1.7, 0.5], "RPBE": [1.41, 1.58, -3.0, -0.1, 1.9], "bonds_at_the_saddle": "Cl–H 1.45 Å", "log10_prefactor": 13.8}, {"step": "HCl* → HCl(g)", "times": "6", "rev-vdW-DF2": [0.25, 0.25, 11.6, 11.9, 12.1], "r²SCAN+rVV10": [0.24, 0.24, 11.6, 12.0, 12.2], "optB88-vdW": [0.27, 0.27, 11.3, 11.7, 11.9], "RPBE": [0.03, 0.03, 13.0, 13.1, 13.1], "log10_prefactor": 14.1}]}]}, "competing_reactions": {"fastest_steps_of_each_reactant_and_ligand": {"Ti(N(CH3)2)3(Cp)*": [{"step": "Ti(N(CH3)2)3(Cp)* → Ti(N(CH3)2)3Cp(g)", "rev-vdW-DF2": [1.05, 1.05, 10.1, 11.8, 13.0], "r²SCAN+rVV10": [1.14, 1.14, 9.1, 11.0, 12.3], "optB88-vdW": [1.19, 1.19, 8.6, 10.6, 12.0], "RPBE": [-0.54, 0.0, 13.0, 13.1, 13.1], "log10_prefactor": 21.0}, {"step": "Ti(N(CH3)2)3(Cp)* → Ti(N(CH3)2)3* + (Cp)*", "values": "as above"}, {"step": "Ti(N(CH3)2)3(Cp)* → Ti(N(CH3)2)2(Cp)* + N(CH3)2*", "rev-vdW-DF2": [-1.6, 0.69, 3.8, 5.1, 6.0], "r²SCAN+rVV10": [-1.65, 0.74, 3.3, 4.7, 5.7], "optB88-vdW": [-1.52, 0.68, 3.9, 5.2, 6.1], "RPBE": [-1.05, 0.9, 1.5, 3.2, 4.4], "bonds_at_the_saddle": "Ti–N 2.91 Å", "log10_prefactor": 11.2}], "AlCl3*": [{"step": "AlCl3* → AlCl2* + Cl*", "values": "as above"}, {"step": "AlCl3* → AlCl3(g)", "rev-vdW-DF2": [2.0, 2.0, -4.1, -0.6, 1.9], "r²SCAN+rVV10": [2.12, 2.12, -5.4, -1.6, 1.0], "optB88-vdW": [2.0, 2.0, -4.1, -0.5, 1.9], "RPBE": [1.22, 1.22, 4.2, 6.3, 7.7], "log10_prefactor": 17.0}], "H2*": [{"step": "H2* → H2(g)", "values": "as above"}, {"step": "H2* → 2 H*", "values": "as above"}], "N(CH3)2*": [{"step": "N(CH3)2* → CH3NCH2* + H*", "values": "as above"}, {"step": "N(CH3)2* → CH3N* + CH3*", "rev-vdW-DF2": [-0.42, 1.88, -5.5, -2.1, 0.2], "r²SCAN+rVV10": [-0.47, 1.97, -6.5, -3.0, -0.5], "optB88-vdW": [-0.47, 1.84, -5.1, -1.8, 0.5], "RPBE": [-0.35, 1.95, -6.3, -2.8, -0.4], "bonds_at_the_saddle": "C–N 2.12 Å", "log10_prefactor": 14.4}], "(Cp)*": [{"step": "(Cp)* → cyclo[CCHCHCHCH]* + H*", "rev-vdW-DF2": [-0.07, 1.04, 3.3, 4.9, 6.0], "r²SCAN+rVV10": [-0.07, 1.05, 3.2, 4.9, 6.0], "optB88-vdW": [0.01, 1.12, 2.5, 4.2, 5.5], "RPBE": [0.5, 1.25, 1.1, 3.1, 4.5], "bonds_at_the_saddle": "C–H 1.56 Å", "log10_prefactor": 14.1}]}, "the_precursor_alone": {"about": "One dose and purge of the precursor on the clean face at 400 °C, in rev-vdW-DF2's simulation.", "gases_given_off_less_taken_up_per_nm2": {"H2(g)": 1.9, "Ti(N(CH3)2)3Cp(g)": -0.17}, "left_on_each_nm2": {"C*": 1.8, "N*": 0.51, "Ti*": 0.12}, "one_of_its_routes": "1/2 TiAl(s) + Ti(N(CH3)2)3Cp(g) → 1/2 Ti3Al(s) + 23/2 H2(g) + 11 C* + 3 N*", "steps": [{"step": "Ti(N(CH3)2)3Cp(g) → Ti(N(CH3)2)3(Cp)*", "values": "as above"}, {"step": "Ti(N(CH3)2)3(Cp)* → Ti(N(CH3)2)3* + (Cp)*", "values": "as above"}, {"step": "Ti(N(CH3)2)3* → Ti(N(CH3)2)2* + N(CH3)2*", "values": "as above"}, {"step": "Ti(N(CH3)2)2* → Ti(N(CH3)2)* + N(CH3)2*", "rev-vdW-DF2": [0.72, 1.15, 0.6, 2.7, 4.1], "r²SCAN+rVV10": [0.85, 1.25, -0.5, 1.8, 3.4], "optB88-vdW": [0.72, 1.17, 0.4, 2.5, 4.0], "RPBE": [0.71, 1.18, 0.3, 2.5, 4.0], "bonds_at_the_saddle": "Ti–N 2.94 Å", "log10_prefactor": 12.8}, {"step": "(Cp)* → cyclo[CCHCHCHCH]* + H*", "values": "as above"}, {"step": "cyclo[CCHCHCHCH]* → cyclo[CCCHCHCH]* + H*", "rev-vdW-DF2": [-1.07, 0.11, 13.0, 13.1, 13.1], "r²SCAN+rVV10": [-1.14, 0.1, 13.0, 13.1, 13.1], "optB88-vdW": [-1.06, 0.13, 12.8, 12.9, 13.0], "RPBE": [-0.97, 0.13, 12.8, 12.9, 13.0], "bonds_at_the_saddle": "C–H 1.51 Å", "log10_prefactor": 14.0}, {"step": "cyclo[CCCHCHCH]* → CCHCHCHC*", "rev-vdW-DF2": [-0.48, 0.24, 10.8, 11.2, 11.5], "r²SCAN+rVV10": [-0.58, 0.23, 10.9, 11.3, 11.5], "optB88-vdW": [-0.52, 0.22, 11.0, 11.3, 11.6], "RPBE": [-0.4, 0.28, 10.4, 10.8, 11.2], "bonds_at_the_saddle": "C–C 2.02 Å", "log10_prefactor": 13.3}, {"step": "CCHCHCHC* → CHCHC* + CHC*", "rev-vdW-DF2": [0.46, 1.47, -2.6, 0.0, 1.8], "r²SCAN+rVV10": [0.4, 1.5, -3.0, -0.3, 1.6], "optB88-vdW": [0.5, 1.47, -2.6, 0.0, 1.8], "RPBE": [0.7, 1.52, -3.2, -0.5, 1.4], "bonds_at_the_saddle": "C–C 2.06 Å", "log10_prefactor": 12.9}, {"step": "Ti(N(CH3)2)* → Ti* + N(CH3)2*", "rev-vdW-DF2": [0.59, 1.03, 2.0, 3.8, 5.1], "r²SCAN+rVV10": [0.71, 1.15, 0.7, 2.8, 4.3], "optB88-vdW": [0.56, 1.03, 2.0, 3.9, 5.2], "RPBE": [0.62, 1.02, 2.1, 3.9, 5.2], "bonds_at_the_saddle": "Ti–N 2.98 Å", "log10_prefactor": 12.9}, {"step": "N(CH3)2* → CH3NCH2* + H*", "times": "3", "values": "as above"}, {"step": "CH3NCH2* → CH3NCH* + H*", "times": "3", "rev-vdW-DF2": [-0.46, 0.38, 10.7, 11.2, 11.5], "r²SCAN+rVV10": [-0.45, 0.41, 10.3, 10.8, 11.2], "optB88-vdW": [-0.46, 0.39, 10.6, 11.1, 11.4], "RPBE": [-0.34, 0.42, 10.2, 10.7, 11.2], "bonds_at_the_saddle": "C–H 1.67 Å", "log10_prefactor": 14.5}, {"step": "CH3NCH* → CH3NC* + H*", "times": "3", "rev-vdW-DF2": [-0.4, 0.25, 11.7, 12.0, 12.2], "r²SCAN+rVV10": [-0.46, 0.25, 11.7, 12.0, 12.2], "optB88-vdW": [-0.41, 0.26, 11.5, 11.9, 12.1], "RPBE": [-0.39, 0.25, 11.7, 12.0, 12.2], "bonds_at_the_saddle": "C–H 1.59 Å", "log10_prefactor": 14.2}, {"step": "CHCHC* → CHC* + CH*", "rev-vdW-DF2": [-0.46, 0.46, 8.5, 9.3, 9.9], "r²SCAN+rVV10": [-0.55, 0.45, 8.5, 9.3, 9.9], "optB88-vdW": [-0.51, 0.45, 8.6, 9.4, 9.9], "RPBE": [-0.42, 0.53, 7.8, 8.7, 9.4], "bonds_at_the_saddle": "C–C 2.00 Å", "log10_prefactor": 13.3}, {"step": "CH3NC* → CH3N* + C*", "times": "3", "rev-vdW-DF2": [-0.69, 0.81, 4.7, 6.2, 7.2], "r²SCAN+rVV10": [-0.83, 0.82, 4.6, 6.1, 7.1], "optB88-vdW": [-0.76, 0.74, 5.5, 6.8, 7.7], "RPBE": [-0.5, 0.9, 3.8, 5.4, 6.5], "bonds_at_the_saddle": "C–N 1.98 Å", "log10_prefactor": 13.3}, {"step": "CH3N* → CH2N* + H*", "times": "3", "rev-vdW-DF2": [-0.18, 0.97, 2.7, 4.3, 5.5], "r²SCAN+rVV10": [-0.17, 1.04, 2.0, 3.7, 4.9], "optB88-vdW": [-0.2, 0.97, 2.7, 4.3, 5.5], "RPBE": [-0.07, 1.03, 2.1, 3.8, 5.0], "bonds_at_the_saddle": "C–H 1.57 Å", "log10_prefactor": 12.8}, {"step": "CH2N* → HCN* + H*", "times": "3", "rev-vdW-DF2": [-0.19, 0.61, 7.8, 8.7, 9.3], "r²SCAN+rVV10": [-0.18, 0.65, 7.3, 8.3, 9.0], "optB88-vdW": [-0.16, 0.66, 7.2, 8.2, 9.0], "RPBE": [-0.01, 0.76, 6.1, 7.3, 8.2], "bonds_at_the_saddle": "C–H 1.53 Å", "log10_prefactor": 14.0}, {"step": "HCN* → CH* + N*", "times": "3", "rev-vdW-DF2": [-1.24, 0.6, 7.4, 8.4, 9.2], "r²SCAN+rVV10": [-1.45, 0.62, 7.1, 8.2, 9.0], "optB88-vdW": [-1.29, 0.57, 7.6, 8.6, 9.3], "RPBE": [-1.13, 0.61, 7.2, 8.3, 9.1], "bonds_at_the_saddle": "C–N 1.85 Å", "log10_prefactor": 13.7}, {"step": "CHC* → CH* + C*", "times": "2", "rev-vdW-DF2": [-0.14, 0.9, 4.2, 5.8, 6.9], "r²SCAN+rVV10": [-0.23, 0.98, 3.3, 5.0, 6.3], "optB88-vdW": [-0.2, 0.86, 4.6, 6.1, 7.2], "RPBE": [-0.04, 0.95, 3.6, 5.3, 6.5], "bonds_at_the_saddle": "C–C 2.08 Å", "log10_prefactor": 13.7}, {"step": "CH* → C* + H*", "times": "6", "rev-vdW-DF2": [-0.02, 1.17, 1.8, 3.8, 5.1], "r²SCAN+rVV10": [-0.05, 1.23, 1.2, 3.2, 4.7], "optB88-vdW": [-0.04, 1.19, 1.6, 3.6, 5.0], "RPBE": [0.1, 1.26, 0.8, 3.0, 4.5], "bonds_at_the_saddle": "C–H 1.67 Å", "log10_prefactor": 14.0}, {"step": "2 H* → H2*", "times": "23/2", "values": "as above"}, {"step": "H2* → H2(g)", "times": "23/2", "values": "as above"}, {"step": "Ti* → Ti(s)", "values": "as above"}, {"step": "3/2 TiAl(s) → 1/2 Ti3Al(s) + Al*", "times": "1/3", "values": "as above"}, {"step": "3 Ti(s) + Al* → Ti3Al(s)", "times": "1/3", "values": "as above"}]}, "by_thermodynamics": {"about": "Each reactant's most favourable overall reaction by itself or with the film, whatever its rate, among the calculated solids and this network's gases, by rev-vdW-DF2's free energy at 300 °C.", "Ti(N(CH3)2)3Cp": {"reaction": "55 TiAl(s) + Ti(N(CH3)2)3Cp(g) → 55/2 TiAl2(s) + 3 Ti2N(s) + 23/2 TiH2(s) + 11 TiC(s)", "electronic energy, and free energy at 200, 300 and 400 °C with each gas at 1 bar, in eV": {"rev-vdW-DF2": [-38.17, -36.64, -35.91, -35.22], "r²SCAN+rVV10": [-40.41, -38.88, -38.15, -37.46], "optB88-vdW": [-38.29, -36.76, -36.03, -35.34], "RPBE": [-28.19, -26.66, -25.93, -25.24]}, "agreement": "The functionals agree on the sign at 300 °C, where they differ by up to 12.22 eV, or 36% of its mean size."}, "AlCl3": {"reaction": "4 TiAl(s) + AlCl3(g) → 5/2 TiAl2(s) + 3/2 TiCl2(s)", "electronic energy, and free energy at 200, 300 and 400 °C with each gas at 1 bar, in eV": {"rev-vdW-DF2": [-2.17, -0.99, -0.77, -0.54], "r²SCAN+rVV10": [-2.38, -1.2, -0.97, -0.75], "optB88-vdW": [-2.23, -1.05, -0.82, -0.59], "RPBE": [-0.63, 0.55, 0.78, 1.0]}, "agreement": "The functionals disagree on the sign at 300 °C, where they differ by up to 1.75 eV, or 210% of its mean size."}, "H2": {"reaction": "2 TiAl(s) + H2(g) → TiAl2(s) + TiH2(s)", "electronic energy, and free energy at 200, 300 and 400 °C with each gas at 1 bar, in eV": {"rev-vdW-DF2": [-1.23, -0.45, -0.31, -0.16], "r²SCAN+rVV10": [-1.34, -0.57, -0.42, -0.27], "optB88-vdW": [-1.23, -0.45, -0.31, -0.16], "RPBE": [-0.86, -0.08, 0.07, 0.22]}, "agreement": "The functionals disagree on the sign at 300 °C, where they differ by up to 0.49 eV, or 177% of its mean size."}}, "decomposition_in_the_gas": {"method": "Single points in Gaussian bases in our DFT code, on PBE0-D3(BJ) structures, for the single steps that a search with the learned potential OrbMol-v2 found likeliest. Saddles have transition-state theory's rates, and bonds that break without one a ceiling, from rejoining at every collision. The rates are for 10 Pa of the vapour in 100 Pa of N2, and are forward ones alone, so less is lost where the products rejoin. Surfaces, chains and routes of several steps aren't counted, and can be far faster. Against 5 measured rates of silanes' and aluminium alkyls' eliminations at high pressure, the rates were off by a mean factor of 18.1 in ωB97M-V, 19.8 in PBE0-D3(BJ) and 86.0 in r²SCAN-D4. As free-energy barriers, in ωB97M-V, 8 differences between them of over 0.2 eV (0.68 on average) were 29% off, and 100% had the right sign. So ωB97M-V missed our pass mark (tenfold, with differences under 50% off and 85% right in sign). No transition metal's rate was checked, nor the slowing at low pressure. These rates aren't in the simulation.", "Ti(N(CH3)2)3Cp": {"fastest_at_400_°C": "Ti(N(CH3)2)3Cp → Ti(CH3NCH2)(N(CH3)2)Cp + HN(CH3)2", "log10 of the calculated channels' forward rate per second at 200, 300 and 400 °C": {"ωB97M-V": [-1.6, 0.9, 2.6], "PBE0-D3(BJ)": [-0.1, 2.1, 3.7], "r²SCAN-D4": [-0.2, 2.0, 3.6], "ωB97M(2)": [-1.1, 1.2, 2.9], "CCSD(T)": [-1.4, 1.0, 2.8]}}, "AlCl3": {"fastest_at_400_°C": "AlCl3 → AlCl2 + Cl", "log10 of a ceiling on the calculated channels' forward rate per second at 200, 300 and 400 °C": {"ωB97M-V": [-40.4, -30.4, -24.0], "PBE0-D3(BJ)": [-38.6, -28.8, -22.6], "r²SCAN-D4": [-38.8, -29.1, -22.9], "ωB97M(2)": [-39.3, -29.6, -23.4], "CCSD(T)": [-39.3, -29.6, -23.4]}, "notes_on_the_results": {"doubts": ["The splitting of Al2Cl6 isn't counted as decomposition. In ωB97M-V, 0.134% of the formula units in 10 Pa are single AlCl3 at 100 °C, and 99.8% at 400 °C. The total lacks their reactions with each other, and the oligomers' own channels."]}}, "H2": {"fastest_at_400_°C": "H2 → 2 H", "log10 of a ceiling on the calculated channels' forward rate per second at 200, 300 and 400 °C": {"ωB97M-V": [-39.8, -31.6, -25.8], "PBE0-D3(BJ)": [-38.0, -30.1, -24.5], "r²SCAN-D4": [-39.4, -31.3, -25.6], "ωB97M(2)": [-39.8, -31.6, -25.8], "CCSD(T)": [-40.2, -31.9, -26.1]}}}}, "simulated_growth": {"about": "Simulated every 25 °C. Growth is the metal's atoms a nm² in the last cycle, and counts from 0.15. It's unlimited, as in chemical vapour deposition, if it's over 30 or if a dose of the precursor by itself still deposits over a quarter as much after 200 to 1,900 s of it, on the shared steps, which lack any traps or routes that this cycle's add. That deposit may then still be changing, by tenfold or more. What one reactant deposits otherwise is named at about that share, and etching is a net loss of the metal. Such rates assume an endless supply of gas. Self-limited growth needn't be saturated, since the cycle may clear the residues that stop a reactant by itself. A window is where growth is self-limited, the metal's share of the deposit is within 9 at.% of the film's, the precursor doesn't go on depositing with its residues, and no foreign solid is named. One is named only if it's favoured at the end of every dose (in unlimited growth, of the precursor's), among the elements and the incomplete set of compounds, nearly all binary, that were calculated. The face also has to hold over one atom a nm² of each of its foreign elements, even if only in whole ligands, so a solid may be favoured within a window too. Of several, the one that gains most for each of its atoms is named, though another may be more stable. All four functionals put every checked deposition from a halide, a carbonyl or RuO4 too far uphill, by about half of its enthalpy's mean size, so a lack of growth, or etching, may be false even where they agree.", "doubt": "The precursor's carbon has no sink in the model's main runs, so any that stays shuts the face, and limits the growth by assumption. A lack of deposition by the precursor alone, or a window's upper end, is therefore no sign that it's stable. In the other limit, if its carbon can also become graphite with no barrier, which may be too easy, the precursor alone still stops up to 650 °C in rev-vdW-DF2. Other residues, or fragments that don't reach bare C, can still shut the face, so that is no sign of stability either. In rev-vdW-DF2 at 325 to 400 °C a dose converts or removes nearly all of the main solid in the one layer within reach, so with a deeper reach it might go on. Near or below the simulated amounts of C* and Cl*, DFT's layers rebuild the face or react, so their saturation is unsure, and a real face may go on reacting.", "rev-vdW-DF2": {"outcomes": {"50 to 175 °C": "no growth of TiAl, with solid TiC favoured", "200 to 300 °C": "etching, with solid TiC favoured", "325 to 350 °C": "etching, with solid TiC favoured; a dose converts or removes nearly all of the main solid within reach, so the amounts may depend on that assumed depth", "375 to 400 °C": "etching, with solid C favoured; a dose converts or removes nearly all of the main solid within reach, so the amounts may depend on that assumed depth", "425 to 450 °C": "etching, with solid TiC favoured; a dose converts or removes nearly all of the main solid within reach, so the amounts may depend on that assumed depth", "475 to 650 °C": "etching, with solid C favoured; a dose converts or removes nearly all of the main solid within reach, so the amounts may depend on that assumed depth"}, "°C": [100, 150, 200, 250, 300, 350, 400], "Ti in a cycle": [0, -0.025, -0.32, -0.65, -1.7, -7.5, -7.5], "Al in a cycle": [0, -0.025, -0.32, -0.65, -1.7, -7.5, -7.5], "Ti from the precursor alone, with no sink for its carbon": [0, 0, 0, 0, 0, 0, 0], "Ti from the precursor alone, if its residues can form solids, and its carbon graphite, with no barrier": [0, 0, 0, 0.011, 0, 0, 0], "C left in broken ligands by its first dose": [5.1, 4.0, 3.5, 3.2, 2.6, 2.1, 1.9], "at_175_°C_where_the_cycles_give_no_growth": {"left_on_each_nm2": {"H*": 4.5, "AlCl2*": 3.1, "C*": 0.82, "CH*": 0.77}}}, "r²SCAN+rVV10": {"outcomes": {"50 to 225 °C": "no growth of TiAl, with solid TiC favoured", "250 to 350 °C": "etching, with solid TiC favoured", "375 °C": "no growth of TiAl, with solid TiC favoured", "400 to 450 °C": "etching, with solid TiC favoured", "475 to 500 °C": "etching, with solid TiC favoured; a dose converts or removes nearly all of the main solid within reach, so the amounts may depend on that assumed depth", "525 to 650 °C": "etching, with solid C favoured; a dose converts or removes nearly all of the main solid within reach, so the amounts may depend on that assumed depth"}, "°C": [100, 150, 200, 250, 300, 350, 400], "Ti in a cycle": [0, -0.012, -0.033, -0.21, -0.4, -0.18], "Al in a cycle": [0, 0.012, -0.033, -0.21, -0.4, -0.18], "Ti from the precursor alone, with no sink for its carbon": [0, 0, 0, 0, 0, 0, 0], "Ti from the precursor alone, if its residues can form solids, and its carbon graphite, with no barrier": [0, 0, 0, 0, 0, 0.0061, 0], "C left in broken ligands by its first dose": [4.8, 6.0, 4.0, 3.5, 2.8, 2.0, 1.7]}, "optB88-vdW": {"outcomes": {"50 to 150 °C": "no growth of TiAl, with solid TiC favoured", "175 to 275 °C": "etching, with solid TiC favoured", "300 to 325 °C": "etching, with solid TiC favoured; a dose converts or removes nearly all of the main solid within reach, so the amounts may depend on that assumed depth", "350 to 650 °C": "etching, with solid C favoured; a dose converts or removes nearly all of the main solid within reach, so the amounts may depend on that assumed depth"}, "°C": [100, 150, 200, 250, 300, 350, 400], "Ti in a cycle": [0, -0.051, -0.43, -0.8, -6.7, -7.5, -7.5], "Al in a cycle": [0, -0.051, -0.43, -0.8, -6.7, -7.5, -7.5], "Ti from the precursor alone, with no sink for its carbon": [0, 0, 0, 0, 0, 0, 0], "Ti from the precursor alone, if its residues can form solids, and its carbon graphite, with no barrier": [0, 0, 0, 0, 0.0065, 0, 0], "C left in broken ligands by its first dose": [3.7, 5.6, 5.1, 4.3, 3.7, 3.0], "at_150_°C_where_the_cycles_give_no_growth": {"left_on_each_nm2": {"H*": 4.4, "AlCl2*": 2.9, "Cl*": 1.1, "Ti(CH3NCH2)(N(CH3)2)*": 1.0}}}, "RPBE": {"outcomes": {"50 to 200 °C": "no growth of TiAl", "225 to 250 °C": "etching", "275 to 650 °C": "etching; a dose converts or removes nearly all of the main solid within reach, so the amounts may depend on that assumed depth"}, "°C": [100, 150, 200, 250, 300, 350, 400], "Ti in a cycle": [0, -0.0073, -0.092, -1.4, -7.5, -7.5, -7.5], "Al in a cycle": [0, -0.0073, -0.092, -1.4, -7.5, -7.5, -7.5], "Ti from the precursor alone, with no sink for its carbon": [0, 0, 0, 0, 0, 0, 0], "Ti from the precursor alone, if its residues can form solids, and its carbon graphite, with no barrier": [0, 0, 0, 0, 0, 0, 0], "C left in broken ligands by its first dose": [0, 0, 0, 0, 0, 0, 0], "at_200_°C_where_the_cycles_give_no_growth": {"left_on_each_nm2": {"AlCl*": 0.88, "Al*": 0.72, "H*": 0.38}}}, "rev-vdW-DF2, if every adsorbate crowds every other": {"50 to 225 °C": "no growth of TiAl, with solid TiC favoured", "250 to 300 °C": "etching, with solid TiC favoured", "325 °C": "etching, with solid TiC favoured; a dose converts or removes nearly all of the main solid within reach, so the amounts may depend on that assumed depth", "350 to 450 °C": "etching, with solid C favoured; a dose converts or removes nearly all of the main solid within reach, so the amounts may depend on that assumed depth", "475 to 525 °C": "etching, with solid TiC favoured; a dose converts or removes nearly all of the main solid within reach, so the amounts may depend on that assumed depth", "550 to 650 °C": "etching, with solid C favoured; a dose converts or removes nearly all of the main solid within reach, so the amounts may depend on that assumed depth"}, "rev-vdW-DF2, if a metal atom can join or leave the film with one halogen, as at a kink": {"50 to 150 °C": "no growth of TiAl, with solid TiC favoured", "175 to 275 °C": "etching, with solid TiC favoured", "300 °C": "etching, with solid TiC favoured; a dose converts or removes nearly all of the main solid within reach, so the amounts may depend on that assumed depth", "325 to 650 °C": "etching, with solid C favoured; a dose converts or removes nearly all of the main solid within reach, so the amounts may depend on that assumed depth"}}, "one_simulated_cycle": {"about": "Cycle 100 of rev-vdW-DF2's simulation at 400 °C, on each nm². Only the largest amounts are given.", "doses": [{"dose": "Ti(N(CH3)2)3Cp", "gases_given_off_less_taken_up": {"AlCl(g)": 0.072, "TiCl4(g)": 0.048, "H2(g)": 0.011}, "left_after_its_purge": {"C*": 2.5, "TiCl2*": 0.77, "N*": 0.69, "Al*": 0.18, "AlCl*": 0.1}, "change_in_solids": {"TiAl(s)": -1.3, "TiAl2(s)": 0.41, "Al3Ti(s)": 0.054}}, {"dose": "AlCl3", "gases_given_off_less_taken_up": {"AlCl(g)": 30, "AlCl3(g)": -22, "TiCl4(g)": 7.5, "[AlCl3]2(g)": -0.25, "AlHCl2(g)": 0.014}, "left_after_its_purge": {"Cl*": 8.8, "C*": 2.5, "N*": 0.69}, "change_in_solids": {"TiAl(s)": -6.2, "TiAl2(s)": -0.41, "Al3Ti(s)": -0.054}}, {"dose": "H2", "gases_given_off_less_taken_up": {"HCl(g)": 6.7, "H2(g)": -3.4}, "left_after_its_purge": {"C*": 2.5, "Cl*": 2.1, "N*": 0.69}, "change_in_solids": {}}], "atoms_still_piling_up_in_each_cycle": {"C": 0.0058}}, "simulated_window_up_to_400_°C": {"rev-vdW-DF2": "none", "r²SCAN+rVV10": "none", "optB88-vdW": "none", "RPBE": "none", "agreement": "No functional has one.", "rev-vdW-DF2, if every adsorbate crowds every other": "none", "rev-vdW-DF2, if a metal atom can join or leave the film with one halogen, as at a kink": "none"}}